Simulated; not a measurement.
{"material": "amorphous As₁₉Ge₁₁Se₇₀", "family": "infrared chalcogenide glasses", "design": {"base": "Se", "second": "As", "second_percent": 19, "third": "Ge", "third_percent": 11, "fourth": null, "fourth_percent": 0}, "nominal_atomic_percent": {"As": 19.0, "Ge": 11.0, "Se": 70.0}, "method": "One cell of this glass, which learned potentials quenched from the melt and DFT then relaxed. One cell's values scatter about the glass's. The melts were cooled under a load, which was chosen to bring six trial glasses near their measured densities. So fast a quench leaves more disorder than a real glass has, and the composition may really crystallise or unmix. VASP then calculated the cells in r²SCAN+rVV10 at one k-point, without spin. A cell counts as relaxed if no force is over 0.15 eV/Å. A learned potential proposes how the ions follow a strain or a field, and directions in which it slides are pinned. That can leave one cell's modulus a fifth too high. The moduli are Voigt's averages, an upper bound. Neighbours are counted within 0.4 Å of the sum of their covalent radii but not across four-membered rings, and their means are over the atoms. The mean bond length averages each kind of bond's median. The formation energy is from the elements' crystals and molecules, whose runs had their own cutoff and k-meshes, with no correction. The electrons' responses are plain r²SCAN's. The spectrum is of independent electrons on a finer mesh, with the empty bands raised by HSE06's shift. Tauc's line is fitted where α is 100,000 to 400,000 per cm. The index is at 1550 nm, from that spectrum alone. The index leaves out the defects' absorption, below the Tauc gap or under 0.25 eV in r²SCAN. A nearly gapless cell's index can be a fifth from the others'.", "check_against_measurements": {"summary": "Against measurements on chalcogenide films and glasses, this method's mean error, and its root-mean-square error in a change, were: density 3% low and 4% (32 cases, and 1 with no value); Young's modulus 14% low and 20% (32 cases); index 7% high and 11% (18 cases); dielectric constant κ 4% high and 24% (8 cases, and 2 with no value); Tauc gap 22% low and 29% (27 cases). Over amorphous materials of all sorts, they were 1% high and 2% for 50 bond lengths, and 1% high and 13% for 53 coordination numbers. Between like materials the Tauc gap did no better than predicting no change. There were too few cases to judge dielectric constant κ. No formation energy or thermal conductivity was compared.", "properties": {"density": {"bar": "met", "least_change_taken_as_resolved": "10%"}, "Young's modulus": {"bar": "missed, with an error in a change of 20%, against a bar of 13% and 44% for predicting no change", "least_change_taken_as_resolved": "22%"}, "refractive index": {"bar": "missed, with an error in a change of 11%, against a bar of 3.5% and 22% for predicting no change", "least_change_taken_as_resolved": "13%"}, "mean bond length": {"bar": "missed, with an error in a change of 2.7% among films, against a bar of 2% and 22% for predicting no change", "least_change_taken_as_resolved": "4%"}, "mean coordination number": {"bar": "missed, with an error in a change of 13% (15% among films), against a bar of 10% and 69% for predicting no change", "least_change_taken_as_resolved": "17%"}}, "failed": {"Tauc gap, between like materials": "an error in a change of 29%, against a bar of 9% and 24% for predicting no change"}}, "atoms_in_the_cell": {"As": 20, "Ge": 11, "Se": 72}, "density_g_per_cm3": 4.269, "youngs_modulus_gpa": 13.276, "mean_coordination": 2.408, "mean_bond_length_angstrom": 2.399, "formation_energy_ev_per_atom": -0.076, "static_dielectric_constant": 8.734, "refractive_index": 2.59, "tauc_gap_ev": 1.794, "bulk_modulus_gpa": 10.3, "shear_modulus_gpa": 5.165, "electronic_dielectric_constant": 6.614, "hse06_gap_between_levels_at_gamma_ev": 1.832, "failures": [], "structure_from_the_learned_potential": {"cubic_cell_side_angstrom": 14.544, "positions_angstrom": {"As": [[9.49, 9.343, 13.41], [13.421, 6.183, 0.568], [4.065, 12.035, 10.854], [3.75, 8.476, 10.711], [14.069, 9.549, 5.082], [13.233, 1.056, 13.172], [11.871, 2.848, 2.731], [8.606, 11.661, 2.903], [5.668, 6.676, 13.136], [7.341, 5.17, 7.665], [8.254, 8.69, 7.83], [5.067, 4.451, 14.06], [2.894, 8.303, 5.982], [0.816, 12.887, 12.518], [13.457, 9.235, 1.416], [3.76, 13.154, 0.763], [0.769, 3.334, 9.705], [8.643, 2.971, 4.444], [11.794, 0.732, 7.735], [3.65, 11.17, 3.803]], "Ge": [[4.842, 12.777, 6.842], [11.507, 10.657, 7.133], [7.596, 8.127, 1.083], [5.123, 3.612, 4.25], [2.383, 4.292, 6.798], [12.098, 12.597, 9.957], [4.388, 1.007, 2.791], [10.503, 3.449, 8.568], [7.158, 2.543, 12.698], [2.68, 0.975, 7.75], [10.098, 14.43, 3.293]], "Se": [[7.29, 10.519, 6.63], [10.109, 9.765, 2.833], [8.323, 9.264, 11.276], [4.381, 5.173, 5.877], [8.159, 3.707, 10.857], [14.114, 11.778, 9.043], [12.629, 3.004, 7.644], [9.183, 13.01, 4.916], [4.879, 1.698, 8.392], [7.688, 10.33, 0.189], [10.599, 4.338, 4.134], [2.539, 13.272, 7.058], [6.088, 14.168, 8.327], [2.531, 14.091, 2.654], [9.728, 5.473, 7.649], [0.988, 0.942, 9.389], [10.293, 12.253, 8.416], [2.995, 4.097, 9.097], [12.733, 11.591, 5.339], [5.166, 10.597, 7.725], [13.44, 13.412, 1.112], [0.626, 6.524, 10.68], [13.403, 3.395, 12.593], [0.585, 5.852, 6.565], [7.151, 4.678, 3.608], [12.108, 0.849, 4.102], [9.068, 7.058, 14.088], [3.651, 3.25, 2.437], [0.495, 7.916, 0.144], [5.646, 11.397, 12.545], [11.592, 11.723, 12.137], [7.146, 7.154, 6.341], [0.371, 4.435, 1.482], [13.101, 9.922, 12.438], [1.49, 10.247, 6.315], [4.481, 10.955, 1.592], [13.073, 9.71, 8.663], [3.83, 14.404, 11.224], [5.742, 14.543, 1.156], [12.295, 0.394, 10.14], [6.598, 6.178, 9.798], [7.661, 0.219, 12.956], [4.377, 8.908, 4.193], [1.628, 8.464, 9.586], [0.51, 10.195, 3.007], [9.481, 1.413, 7.881], [1.362, 6.957, 4.651], [3.352, 6.872, 12.486], [4.937, 3.032, 12.077], [12.633, 7.266, 2.569], [4.713, 7.28, 8.847], [1.797, 2.197, 5.898], [9.784, 0.221, 11.982], [2.3, 0.219, 12.975], [0.648, 12.095, 0.258], [7.287, 3.759, 0.185], [10.937, 1.306, 13.822], [10.174, 8.869, 6.345], [12.914, 6.72, 10.276], [14.187, 1.087, 0.852], [8.468, 8.158, 3.3], [5.504, 1.347, 4.864], [8.729, 1.618, 2.435], [5.541, 12.588, 4.58], [7.653, 11.491, 11.293], [1.139, 3.602, 12.089], [12.013, 7.85, 12.186], [2.422, 11.122, 12.354], [10.523, 3.65, 10.933], [13.885, 3.94, 3.515], [5.386, 7.304, 0.939], [10.093, 12.904, 1.467]]}}, "structure_relaxed_by_dft": {"cubic_cell_side_angstrom": 14.59, "positions_angstrom": {"As": [[9.539, 9.4, 13.375], [13.581, 6.252, 0.595], [4.013, 11.914, 10.916], [3.757, 8.459, 10.78], [14.159, 9.595, 5.117], [13.288, 1.043, 13.199], [11.867, 2.882, 2.632], [8.653, 11.631, 2.895], [5.632, 6.68, 13.109], [7.343, 5.137, 7.708], [8.26, 8.721, 7.904], [5.048, 4.468, 14.075], [2.923, 8.34, 6.054], [0.8, 12.943, 12.548], [13.571, 9.383, 1.436], [3.82, 13.128, 0.796], [0.757, 3.406, 9.753], [8.691, 3.008, 4.447], [11.813, 0.69, 7.769], [3.724, 11.22, 3.905]], "Ge": [[4.87, 12.851, 6.902], [11.526, 10.678, 7.154], [7.625, 8.153, 1.028], [5.165, 3.612, 4.291], [2.376, 4.317, 6.762], [12.157, 12.609, 10.003], [4.462, 0.965, 2.848], [10.526, 3.444, 8.608], [7.161, 2.487, 12.722], [2.674, 1.003, 7.78], [10.097, 14.479, 3.267]], "Se": [[7.278, 10.52, 6.666], [10.148, 9.724, 2.869], [8.294, 9.415, 11.275], [4.398, 5.207, 5.89], [8.114, 3.581, 10.789], [14.16, 11.751, 9.082], [12.643, 2.975, 7.667], [9.234, 13.049, 4.907], [4.852, 1.744, 8.458], [7.779, 10.375, 0.184], [10.659, 4.378, 4.075], [2.56, 13.343, 7.055], [6.037, 14.241, 8.431], [2.603, 14.094, 2.692], [9.732, 5.424, 7.602], [0.929, 1.005, 9.371], [10.345, 12.291, 8.454], [2.972, 4.148, 9.073], [12.764, 11.594, 5.347], [5.185, 10.666, 7.826], [13.526, 13.538, 1.177], [0.632, 6.564, 10.685], [13.459, 3.389, 12.608], [0.559, 5.848, 6.452], [7.181, 4.708, 3.628], [12.114, 0.875, 4.011], [9.088, 7.111, 14.063], [3.715, 3.2, 2.465], [0.535, 8.065, 0.109], [5.593, 11.428, 12.667], [11.682, 11.751, 12.187], [7.149, 7.16, 6.436], [0.515, 4.581, 1.604], [13.162, 9.924, 12.468], [1.525, 10.297, 6.379], [4.486, 10.947, 1.676], [13.09, 9.694, 8.669], [3.697, 14.289, 11.029], [5.802, 14.533, 1.208], [12.351, 0.369, 10.16], [6.546, 6.041, 9.887], [7.746, 0.197, 13.069], [4.464, 8.964, 4.299], [1.62, 8.533, 9.656], [0.546, 10.331, 3.053], [9.502, 1.385, 7.996], [1.444, 7.032, 4.636], [3.296, 6.816, 12.514], [4.896, 2.895, 12.212], [12.719, 7.374, 2.548], [4.741, 7.303, 8.91], [1.824, 2.204, 5.892], [9.842, 0.283, 12.018], [2.395, 0.149, 12.933], [0.649, 12.189, 0.28], [7.289, 3.788, 0.109], [10.994, 1.35, 13.863], [10.13, 8.937, 6.355], [12.959, 6.742, 10.281], [14.318, 1.118, 0.805], [8.458, 8.153, 3.265], [5.571, 1.355, 4.933], [8.738, 1.65, 2.432], [5.634, 12.632, 4.662], [7.608, 11.636, 11.438], [1.161, 3.632, 12.146], [12.056, 7.867, 12.206], [2.323, 11.089, 12.419], [10.471, 3.788, 10.973], [13.845, 4.05, 3.479], [5.416, 7.318, 0.883], [10.053, 12.947, 1.434]]}}, "run_times": ["melt and quench on a learned NEP in LAMMPS, and an anneal on PET-MAD-S 1.6, 6 runs (97 to 103 atoms): 721 to 846 s each on 4 vCPUs (Intel Xeon).", "r²SCAN+rVV10 relaxation in VASP, 6 runs (97 to 103 atoms): 329 to 1,596 s each on 16 vCPUs (AMD EPYC, Intel Xeon).", "r²SCAN response to a field in VASP, 4 runs (97 to 103 atoms): 1,169 to 3,361 s each on 16 vCPUs (AMD EPYC, Intel Xeon).", "r²SCAN+rVV10 force constants in VASP, 4 runs (97 to 103 atoms): 451 to 747 s each on 16 vCPUs (AMD EPYC, Intel Xeon).", "r²SCAN+rVV10 elastic constants in VASP, 6 runs (97 to 103 atoms): 667 to 1,955 s each on 16 vCPUs (AMD EPYC, Intel Xeon).", "HSE06 levels in VASP, 4 runs (97 to 103 atoms): 181 to 283 s each on 16 vCPUs (AMD EPYC, Intel Xeon).", "r²SCAN optical spectrum in VASP, 4 runs (97 to 103 atoms): 365 to 752 s each on 16 vCPUs (AMD EPYC, Intel Xeon)."]}